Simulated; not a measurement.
{"series": "A radical breaks one of a surface atom's bonds (the etchant: X; the surface: Ge(111), with one H on each top Ge atom; the site: 1; the bond: to *Ge (a back bond); the atom's end groups: X₃; the atom's bonds to the solid: 1; the atom that the radical attacks: the reacting one; the added atom: Si)", "what_changes": "the halogen X", "about": "These values are gathered from the members' own records, and the series may have further members that aren't given here. A pair of members is compared in the methods that have both. The methods disagree on it if two put it in opposite orders, each by more than any stated margin, and it's otherwise too close to tell if one is within that margin. Signs are counted likewise. A percentage is null where the mean size is within the margin. Agreement between methods doesn't show that they're right.", "quantities": [{"quantity": "the barrier from the lowest earlier minimum on the surface to the saddle, in eV", "methods_and_checks": [{"for": ["F", "I"], "about": "Plane-wave PAW DFT on slabs in the DFT code, with no zero-point terms. A learned potential proposed the structures, r²SCAN+rVV10 converged them, and any other method is a single point on those. For five abstractions of H from silanes and germane by H or Br atoms in the gas, whose measured activation energies are 0.03 to 0.22 eV, r²SCAN+rVV10 and HSE06-D3(BJ) gave no barrier, and CCSD(T) on r²SCAN+rVV10's paths was 67% too low, so all missed our mark. The highest step of one atom's removal didn't predict the measured activation energies of eight whole etches of Si and SiO₂, and missed our mark. Three of those, all by halogens or their atoms, had a stage for which no path to a stable product was found, and the other five were off by 0.8 eV on average (about 80%). RPBE has no dispersion term, so can put a state that dispersion binds, as it does a large adsorbed molecule, far too high. The methods' agreement is therefore also counted without it."}, {"for": ["Cl", "Br"], "about": "Plane-wave PAW DFT on slabs in the DFT code, with no zero-point terms. A learned potential proposed the structures, r²SCAN+rVV10 converged them, and any other method is a single point on those. For five abstractions of H from silanes and germane by H or Br atoms in the gas, whose measured activation energies are 0.03 to 0.22 eV, r²SCAN+rVV10 and HSE06-D3(BJ) gave no barrier, and CCSD(T) on r²SCAN+rVV10's paths was 67% too low, so all missed our mark. The highest step of one atom's removal didn't predict the measured activation energies of eight whole etches of Si and SiO₂, and missed our mark. Three of those, all by halogens or their atoms, had a stage for which no path to a stable product was found, and the other five were off by 0.8 eV on average (about 80%). RPBE has no dispersion term, so can put a state that dispersion binds, as it does a large adsorbed molecule, far too high. The methods' agreement is therefore also counted without it. A value “on a cluster” is a hybrid's on the slab, corrected to the named method on a cluster that is cut from it, and so isn't independent of that hybrid's."}], "agreement": {"margin": 0.03, "all methods but RPBE": {"on_each_pair's_order": {"agree": 1, "disagree": 0}}, "all methods": {"on_each_pair's_order": {"agree": 1, "disagree": 0}}, "HSE06-D3(BJ) against r²SCAN+rVV10": {"on_each_pair's_order": {"agree": 1, "disagree": 0}, "mean_difference": 0.165, "mean_absolute_difference_as_percent_of_the_mean_size": 30.0}, "rev-vdW-DF2 against r²SCAN+rVV10": {"on_each_pair's_order": {"agree": 1, "disagree": 0}, "mean_difference": -0.115, "mean_absolute_difference_as_percent_of_the_mean_size": 20.9}, "RPBE against r²SCAN+rVV10": {"on_each_pair's_order": {"agree": 1, "disagree": 0}, "mean_difference": -0.01, "mean_absolute_difference_as_percent_of_the_mean_size": 16.4}}}, {"quantity": "the largest rise on the whole way from the reactants to the products, any desorption included, in eV"}, {"quantity": "the saddle's energy from the gas, in eV", "methods_and_checks": [{"for": ["F", "I"], "about": "Plane-wave PAW DFT on slabs in the DFT code, with no zero-point terms. A learned potential proposed the structures, r²SCAN+rVV10 converged them, and any other method is a single point on those. For five abstractions of H from silanes and germane by H or Br atoms in the gas, whose measured activation energies are 0.03 to 0.22 eV, r²SCAN+rVV10 and HSE06-D3(BJ) gave no barrier, and CCSD(T) on r²SCAN+rVV10's paths was 67% too low, so all missed our mark. The highest step of one atom's removal didn't predict the measured activation energies of eight whole etches of Si and SiO₂, and missed our mark. Three of those, all by halogens or their atoms, had a stage for which no path to a stable product was found, and the other five were off by 0.8 eV on average (about 80%). RPBE has no dispersion term, so can put a state that dispersion binds, as it does a large adsorbed molecule, far too high. The methods' agreement is therefore also counted without it."}, {"for": ["Cl", "Br"], "about": "Plane-wave PAW DFT on slabs in the DFT code, with no zero-point terms. A learned potential proposed the structures, r²SCAN+rVV10 converged them, and any other method is a single point on those. For five abstractions of H from silanes and germane by H or Br atoms in the gas, whose measured activation energies are 0.03 to 0.22 eV, r²SCAN+rVV10 and HSE06-D3(BJ) gave no barrier, and CCSD(T) on r²SCAN+rVV10's paths was 67% too low, so all missed our mark. The highest step of one atom's removal didn't predict the measured activation energies of eight whole etches of Si and SiO₂, and missed our mark. Three of those, all by halogens or their atoms, had a stage for which no path to a stable product was found, and the other five were off by 0.8 eV on average (about 80%). RPBE has no dispersion term, so can put a state that dispersion binds, as it does a large adsorbed molecule, far too high. The methods' agreement is therefore also counted without it. A value “on a cluster” is a hybrid's on the slab, corrected to the named method on a cluster that is cut from it, and so isn't independent of that hybrid's."}], "agreement": {"margin": 0.03, "all methods but RPBE": {"on_each_pair's_order": {"agree": 1, "disagree": 0}}, "all methods": {"on_each_pair's_order": {"agree": 1, "disagree": 0}}, "HSE06-D3(BJ) against r²SCAN+rVV10": {"on_each_pair's_order": {"agree": 1, "disagree": 0}, "mean_difference": 0.19, "mean_absolute_difference_as_percent_of_the_mean_size": 105.6}, "rev-vdW-DF2 against r²SCAN+rVV10": {"on_each_pair's_order": {"agree": 1, "disagree": 0}, "mean_difference": -0.2, "mean_absolute_difference_as_percent_of_the_mean_size": 111.1}, "RPBE against r²SCAN+rVV10": {"on_each_pair's_order": {"agree": 1, "disagree": 0}, "mean_difference": 0.225, "mean_absolute_difference_as_percent_of_the_mean_size": 125.0}}}, {"quantity": "the reaction energy, in eV", "methods_and_checks": [{"for": ["F", "I"], "about": "Plane-wave PAW DFT on slabs in the DFT code, with no zero-point terms. A learned potential proposed the structures, r²SCAN+rVV10 converged them, and any other method is a single point on those. For five abstractions of H from silanes and germane by H or Br atoms in the gas, whose measured activation energies are 0.03 to 0.22 eV, r²SCAN+rVV10 and HSE06-D3(BJ) gave no barrier, and CCSD(T) on r²SCAN+rVV10's paths was 67% too low, so all missed our mark. The highest step of one atom's removal didn't predict the measured activation energies of eight whole etches of Si and SiO₂, and missed our mark. Three of those, all by halogens or their atoms, had a stage for which no path to a stable product was found, and the other five were off by 0.8 eV on average (about 80%). RPBE has no dispersion term, so can put a state that dispersion binds, as it does a large adsorbed molecule, far too high. The methods' agreement is therefore also counted without it."}, {"for": ["Cl", "Br"], "about": "Plane-wave PAW DFT on slabs in the DFT code, with no zero-point terms. A learned potential proposed the structures, r²SCAN+rVV10 converged them, and any other method is a single point on those. For five abstractions of H from silanes and germane by H or Br atoms in the gas, whose measured activation energies are 0.03 to 0.22 eV, r²SCAN+rVV10 and HSE06-D3(BJ) gave no barrier, and CCSD(T) on r²SCAN+rVV10's paths was 67% too low, so all missed our mark. The highest step of one atom's removal didn't predict the measured activation energies of eight whole etches of Si and SiO₂, and missed our mark. Three of those, all by halogens or their atoms, had a stage for which no path to a stable product was found, and the other five were off by 0.8 eV on average (about 80%). RPBE has no dispersion term, so can put a state that dispersion binds, as it does a large adsorbed molecule, far too high. The methods' agreement is therefore also counted without it. A value “on a cluster” is a hybrid's on the slab, corrected to the named method on a cluster that is cut from it, and so isn't independent of that hybrid's."}], "agreement": {"margin": 0.03, "all methods but RPBE and CCSD(T) on a cluster and ωB97M-V on a cluster": {"on_each_pair's_order": {"agree": 6, "disagree": 0}}, "all methods": {"on_each_pair's_order": {"agree": 6, "disagree": 0}}, "HSE06-D3(BJ) against r²SCAN+rVV10": {"on_each_pair's_order": {"agree": 6, "disagree": 0}, "mean_difference": 0.413, "mean_absolute_difference_as_percent_of_the_mean_size": 23.3}, "rev-vdW-DF2 against r²SCAN+rVV10": {"on_each_pair's_order": {"agree": 6, "disagree": 0}, "mean_difference": -0.143, "mean_absolute_difference_as_percent_of_the_mean_size": 8.1}, "RPBE against r²SCAN+rVV10": {"on_each_pair's_order": {"agree": 6, "disagree": 0}, "mean_difference": -0.622, "mean_absolute_difference_as_percent_of_the_mean_size": 35.2}, "ωB97M-V on a cluster against r²SCAN+rVV10": {"on_each_pair's_order": {"agree": 1, "disagree": 0}, "mean_difference": 0.28, "mean_absolute_difference_as_percent_of_the_mean_size": 19.9}}}, {"quantity": "the adsorption energy, in eV", "methods_and_checks": [{"for": ["Cl", "Br"], "about": "Plane-wave PAW DFT on slabs in the DFT code, with no zero-point terms. A learned potential proposed the structures, r²SCAN+rVV10 converged them, and any other method is a single point on those. For five abstractions of H from silanes and germane by H or Br atoms in the gas, whose measured activation energies are 0.03 to 0.22 eV, r²SCAN+rVV10 and HSE06-D3(BJ) gave no barrier, and CCSD(T) on r²SCAN+rVV10's paths was 67% too low, so all missed our mark. The highest step of one atom's removal didn't predict the measured activation energies of eight whole etches of Si and SiO₂, and missed our mark. Three of those, all by halogens or their atoms, had a stage for which no path to a stable product was found, and the other five were off by 0.8 eV on average (about 80%). RPBE has no dispersion term, so can put a state that dispersion binds, as it does a large adsorbed molecule, far too high. The methods' agreement is therefore also counted without it. A value “on a cluster” is a hybrid's on the slab, corrected to the named method on a cluster that is cut from it, and so isn't independent of that hybrid's."}, {"for": ["I"], "about": "Plane-wave PAW DFT on slabs in the DFT code, with no zero-point terms. A learned potential proposed the structures, r²SCAN+rVV10 converged them, and any other method is a single point on those. For five abstractions of H from silanes and germane by H or Br atoms in the gas, whose measured activation energies are 0.03 to 0.22 eV, r²SCAN+rVV10 and HSE06-D3(BJ) gave no barrier, and CCSD(T) on r²SCAN+rVV10's paths was 67% too low, so all missed our mark. The highest step of one atom's removal didn't predict the measured activation energies of eight whole etches of Si and SiO₂, and missed our mark. Three of those, all by halogens or their atoms, had a stage for which no path to a stable product was found, and the other five were off by 0.8 eV on average (about 80%). RPBE has no dispersion term, so can put a state that dispersion binds, as it does a large adsorbed molecule, far too high. The methods' agreement is therefore also counted without it."}], "agreement": {"margin": 0.03, "all methods but CCSD(T) on a cluster and RPBE and ωB97M-V on a cluster": {"on_each_pair's_order": {"agree": 2, "disagree": 0, "too_close_to_tell": 1}}, "all methods": {"on_each_pair's_order": {"agree": 2, "disagree": 0, "too_close_to_tell": 1}}, "HSE06-D3(BJ) against r²SCAN+rVV10": {"on_each_pair's_order": {"agree": 2, "disagree": 0, "too_close_to_tell": 1}, "mean_difference": 0.09, "mean_absolute_difference_as_percent_of_the_mean_size": 22.8}, "rev-vdW-DF2 against r²SCAN+rVV10": {"on_each_pair's_order": {"agree": 3, "disagree": 0}, "mean_difference": -0.107, "mean_absolute_difference_as_percent_of_the_mean_size": 19.8}, "RPBE against r²SCAN+rVV10": {"on_each_pair's_order": {"agree": 3, "disagree": 0}, "mean_difference": 0.183, "mean_absolute_difference_as_percent_of_the_mean_size": 34.0}, "ωB97M-V on a cluster against r²SCAN+rVV10": {"on_each_pair's_order": {"agree": 0, "disagree": 0, "too_close_to_tell": 1}, "mean_difference": 0.205, "mean_absolute_difference_as_percent_of_the_mean_size": 49.4}}}]}